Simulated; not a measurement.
{"formula": "Rb2PaOCl5", "space_group": "I4mm", "property": "band gap", "method": {"name": "HSE06, without phonons or spin–orbit coupling, but for the values that name the coupling", "program": "dft", "known_error": "In our three tests on gaps that end in an empty f level, HSE06 without spin–orbit coupling lay 0 to 1.1 eV above the measured optical gap."}, "notes": ["The change that spin–orbit coupling makes to the gap is from HSE06 made self-consistent with it.", "The remaining notes are on the crystal's structure and ground state.", "Few compounds of Pa have been made, so a missing competing phase is likelier than usual."], "structure": {"cell": {"a": 7.341, "c": 9.705}, "sites": [["Rb", "4b", 0, 0.5, 0], ["Pa", "2a", 0, 0, 0.2362], ["O", "2a", 0, 0, 0.0467], ["Cl", "2a", 0, 0, 0.5042], ["Cl", "8c", 0.2554, 0.2554, 0.2538]], "relaxed_in": "r²SCAN+rVV10", "starting_structure": "a calculated one from the Alexandria database"}, "values": {"band_gap_eV": 5.19, "gap_type": "direct", "valence_top_at": "Γ", "conduction_bottom_at": "Γ", "least_direct_gap_eV": 5.19, "band_gap_with_spin_orbit_eV": 4.92, "gap_type_with_spin_orbit": "indirect, but nearly direct", "least_direct_gap_with_spin_orbit_eV": 4.94}, "ground_state": {"method": "r²SCAN+rVV10", "program": "dft", "energy_above_hull_meV_per_atom": 47, "band_gap_eV": 3.61, "band_gap_with_spin_orbit_eV": 3.34, "magnetic_order": "none"}, "run_times": {"this_property": ["HSE06 single point with band energies, 2 runs (9 atoms): 32 s (16 k-points, bands at 2 k-points) and 56 s (3×3×3 k-mesh, bands at 6 k-points) on 16 vCPUs (Intel Xeon).", "HSE06+SOC single point with band energies (9 atoms, 16 k-points, bands at 2 k-points): 2.1 min on 16 vCPUs (Intel Xeon).", "Together these used 58 vCPU-minutes."]}}